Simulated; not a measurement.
{"formula": "BaVN3", "space_group": "Cmcm", "property": "optical response and colour of a metal", "method": {"name": "r²SCAN", "program": "dft", "known_error": "In our tests on 21 metals, its reflectance near 633 nm missed the measured one by 4 percentage points in the median, but by 19 to 28 in copper, TiN and AuAl₂, and in an earlier test by 38 in VN."}, "notes": ["The spectrum is that of independent particles, without local fields or spin–orbit coupling. The free electrons' damping isn't calculated, but taken as 0.1 eV. The transitions between bands are smeared by 0.1 eV, and their lifetimes, which would smooth peaks and dips, are left out.", "A reflectance is a flat surface's at normal incidence, and the colour is that of its mirror reflection in daylight. They and ε are means over polarisations. The film is free-standing and has that mean ε, and the sunlight is AM1.5G. The sphere is far smaller than the wavelength, and a value for a range is a mean over photon energy."], "caution": "Some of these results are doubtful; see the notes after them.", "structure": {"cell": {"a": 4.227, "b": 12.788, "c": 5.774}, "sites": [["Ba", "4c", 0, 0.363, 0.25], ["V", "4c", 0, 0.0862, 0.25], ["N", "4a", 0, 0, 0], ["N", "8g", 0.1571, 0.6711, 0.25]], "relaxed_in": "r²SCAN", "starting_structure": "a calculated one from the Open Quantum Materials Database"}, "values": {"unscreened_plasma_energy_of_free_electrons_eV": null, "polarisation_of_plasmon_and_onset": "none, as they are those of the mean ε", "lowest_plasmon_eV": null, "interband_onset_eV": null, "reflectance_percent": {"450 nm": 35, "550 nm": 42, "633 nm": 43, "650 nm": 42}, "permittivity_at_633_nm": {"ε1": 4.7, "ε2": 15}, "interband_ε2": {"0.5 eV": 3.7, "0.75 eV": 4.5, "1 eV": 6.4, "1.25 eV": 8.3, "1.5 eV": 12, "2 eV": 15, "3 eV": 6.0, "5 eV": 4.5}, "colour_CIELAB": {"L*": 71, "a*": -2, "b*": 7, "C*": 7}, "sunlight_absorbed_by_an_opaque_piece_percent": 63, "daylight_through_a_10_nm_film_percent": 38, "width_of_hyperbolic_range_eV": 0.0, "absorption_of_a_small_sphere_in_water_um2_per_um3": {"400 to 700 nm": 17, "700 to 1350 nm": 3.1}, "mean_interband_ε2_from_800_to_2500_nm": 7.0}, "ground_state": {"method": "r²SCAN", "program": "dft", "energy_above_hull_meV_per_atom": 65, "magnetic_order": "none"}, "notes_on_the_results": {"notes": ["In this method it is a semimetal, whose few free carriers depend on how the Fermi level is smeared. Their plasma energy comes out about 1.0 eV (0.9 along a, 0.5 along b and 1.3 along c), which is too rough to count as a value, and the plasmon gets none either.", "Up to 8 eV, the mean ε₂ of the transitions between bands has local peaks of 16 at 1.8 eV and 5.8 at 4.4 eV. It is already over 1 at 0.3 eV, the lowest energy that is looked at, so no onset is given.", "At 633 nm, by axis, ε is −2.5 + 34i along a, 12 + 2.7i along b and 5.2 + 8.8i along c. Depending on the polarisation, it reflects 63% along a, 31% along b and 34% along c, a contrast of 32 points.", "Between 0.5 and 5 eV, a small sphere of it in water absorbs with its most prominent peak at 3.32 eV, where its cross-section for each volume is 40 μm² per μm³ and ε is −1.5 + 4.6i for the polarisation that absorbs most. The sphere's plasmon needs ε₁ near −3.5 and a small ε₂.", "From 1.92 eV to 3.70 eV, ε₁ is negative for one polarisation and positive for another, and that is the widest of several such stretches. But to count as hyperbolic it has to be larger in size than ε₂ in both, and no such range is 0.05 eV wide. Within that stretch it comes nearest at 2.47 eV, where ε is −10 + 11i along a, 7.3 + 8.2i along b and 3.9 + 5.1i along c.", "The remaining notes are on the crystal's structure and ground state.", "The ground state's bands, in r²SCAN, touch or overlap only slightly, and that functional can close a real gap."]}, "run_times": {"this_property": ["r²SCAN single point with independent-particle optics (10 atoms, 420 k-points, 210-point k-mesh for the optics, 107 bands, k·p interpolation between the k-points): 44 s on 4 vCPUs (AMD EPYC)."]}}